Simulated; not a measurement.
{"formula": "ScRe2", "space_group": "P6_3/mmc", "property": "phonon-limited electrical resistivity", "method": {"name": "Harmonic phonons and their coupling to the electrons by linear response in r²SCAN, without spin–orbit coupling, and then the Boltzmann equation, whose result our own script scales to the converged plasma energy", "program": "dft", "known_error": "In our tests it gave 0.35 to 1.6 times the measured resistivities of 37 compounds, and typically 0.85 times."}, "notes": ["The mesh of phonons stands for a supercell 16 Å wide. The electrons' smearing of 0.4 eV, with which the phonons were calculated, can hide a weak charge-density wave. For the sums over the Fermi surface, the phonons and their coupling were interpolated onto a much denser mesh.", "The resistivity that is given without an axis is the inverse of the conductivity's mean over directions, the mean free path is a mean too, and the plasma energy a root mean square.", "Spin–orbit coupling is left out, which may matter with Re.", "In our tests on 20 superconductors, λ in r²SCAN was typically 1.5 times the value inferred from experiment."], "caution": "Some of these results are doubtful; see the notes after them.", "values": {"resistivity_300K_microohm_cm": 38, "resistivity_by_axis_300K_microohm_cm": {"a": 45, "c": 28}, "resistivity_rise_300K_percent_per_K": 0.36, "resistivity_77K_microohm_cm": 5.9, "resistivity_of_8nm_wire_along_best_of_three_axes_300K_microohm_cm": 35, "current_weighted_mean_free_path_300K_nm": 3.9, "drude_lifetime_300K_fs": 7.1, "electronic_thermal_conductivity_by_wiedemann_franz_300K_W_per_m_K": 19, "plasma_energy_eV": 4.3, "plasma_energy_by_axis_eV": {"a": 4.0, "c": 4.8}, "root_mean_square_fermi_speed_1e6_m_per_s": 0.43, "states_of_both_spins_at_fermi_level_per_eV_per_atom": 0.66, "electron_phonon_coupling_lambda": 0.62, "transport_electron_phonon_coupling": 0.61, "phonon_energy_below_which_half_of_the_transport_coupling_lies_meV": 16, "phonon_energy_below_which_half_of_the_resistivity_at_77K_lies_meV": 16}, "structure": {"cell": {"a": 5.267, "c": 8.557}, "sites": [["Sc", "4f", "1/3", "2/3", 0.0622], ["Re", "2a", 0, 0, 0], ["Re", "6h", 0.8283, 0.6566, 0.25]], "relaxed_in": "r²SCAN", "starting_structure": "a measured one from the Crystallography Open Database"}, "ground_state": {"method": "r²SCAN", "program": "dft", "energy_above_hull_meV_per_atom": 0, "magnetic_order": "none"}, "notes_on_the_results": {"notes": ["In μΩ cm, the resistivity is 1207 times the transport coupling, λ_tr, over the square of the plasma energy in eV, times 0.96 for how fully 300 K excites the phonons, and times 0.98 for the rest: the current favours the states that scatter least, and the bands change within kT of the Fermi level. The rise with temperature and the value at 77 K are by Ziman's formula, which at 77 K lay 10 to 80% above the full Boltzmann equation in our tests.", "The wire is a square one along c, the best of three directions at right angles, whose walls scatter every electron diffusely. Wires in other directions may differ: in our two tests on cubic metals, they gave up to 7% more in NiAl, and about twice as much in ReO₃.", "The mean free path isn't scaled to the converged plasma energy, and its convergence with the mesh for the Fermi surface wasn't checked. With an eighth of the points on the mesh for the Fermi surface, the resistivity comes out within 1%, and the wire's differs by under 1%. The full mesh's density of states is within 3% of the converged one. The phonons' own mesh wasn't refined. At q = (0.5, 0, 0) and q = (0.5, 0, 0.5) in the reciprocal axes of the cell that is given, where a distortion would double the primitive cell, the phonons are merely interpolated, so an instability there could be missed."]}, "run_times": {"this_property": ["r²SCAN single point, 2 runs (12 atoms): 8 s (75 k-points) and 20 s (600 k-points) on 4 vCPUs (Intel Xeon).", "r²SCAN relaxation (12 atoms, 245 k-points, 4 steps): 6 s on 16 vCPUs (AMD EPYC).", "r²SCAN DFPT electron–phonon coupling with its ground state, Boltzmann resistivity and Eliashberg equations (12 atoms, 144 k-points, 18-point q-mesh, 3,888-point fine k- and q-mesh): 18 min on 60 vCPUs (Intel Xeon).", "Together these used 18 vCPU-hours."]}}